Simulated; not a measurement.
{"series": "HBr splitting across Si–Si in amorphous films", "what_changes": "the film", "about": "These values are gathered from the members' own records, and the series may have further members that aren't given here. A pair of members is compared in the methods that have both. The methods disagree on it if two put it in opposite orders, each by more than any stated margin, and it's otherwise too close to tell if one is within that margin. Signs are counted likewise. A percentage is null where the mean size is within the margin. Agreement between methods doesn't show that they're right.", "quantities": [{"quantity": "the lowest top over the free gas, in eV", "methods_and_checks": ["Plane-wave PAW DFT in VASP 6.6.1, at Γ, in periodic amorphous cells with no surface, which a learned potential quenched or annealed and DFT relaxed. The learned potential PET-MAD searched the bonds, and r²SCAN+rVV10 repeated a few. The other methods are single points at its structures. A molecule H–Y splits across a bond M–X, to give M–Y and X–H. It reacts, with no second one to help it, and energies have no zero-point term. A top is a path's highest saddle, and its barrier counts from the lowest minimum found before it, inside the film. A lowest value is among the few bonds that DFT repeated, and a typical one is a mean over about three near the potential's median. Energies over the free gas include the strain of making room in a cell of fixed volume, which a surface would spare, and which can outweigh the bonds' own energies in a dense film or for a large molecule. At a metal, Y usually ends among several cations, of which M is only one and needn't be the nearest, so a film's different bonds can give much the same products. In a silicate X may have no second Si, so that the reaction there cuts no bridge between two Si. These reactions missed our thin check against measurements: the lowest energies of reaction were about 1.1 eV (530%) too low, the measured ones lay between our lowest and typical ones, and one of three orders was wrong. In small molecules all four functionals put such tops about 0.2 eV (15%) under CCSD(T)'s, so their agreement doesn't bound the error. A typical value is also unsure by about 0.2 eV (11 to 27%), from the choice of bonds. In films with a metal, a harder search moved values by up to 0.4 eV (about half their size), and a large molecule's typical ones by far more."], "members": [{"member": "amorphous SiOₓ with x = 1.75", "r²SCAN+rVV10": 0.76, "r²SCAN": 1.1, "rev-vdW-DF2": 0.84, "PBE0-D3(BJ)": 0.91}, {"member": "hydrogenated amorphous silicon carbide (SiC:H) with 42% H", "r²SCAN+rVV10": 1.25, "r²SCAN": 1.61, "rev-vdW-DF2": 1.24, "PBE0-D3(BJ)": 1.25}, {"member": "hydrogenated amorphous silicon, with 10% H", "note": "Of the 6 bonds studied, the molecule splits at another bond first at 2 and falls apart with no barrier once it's put there at 1. The lowest start with no barrier lies about 1.3 eV over the free gas, in r²SCAN+rVV10. M and X stay bonded.", "r²SCAN": 0.22, "rev-vdW-DF2": -0.25}]}, {"quantity": "the barrier at the bond with the lowest top, in eV", "methods_and_checks": ["Plane-wave PAW DFT in VASP 6.6.1, at Γ, in periodic amorphous cells with no surface, which a learned potential quenched or annealed and DFT relaxed. The learned potential PET-MAD searched the bonds, and r²SCAN+rVV10 repeated a few. The other methods are single points at its structures. A molecule H–Y splits across a bond M–X, to give M–Y and X–H. It reacts, with no second one to help it, and energies have no zero-point term. A top is a path's highest saddle, and its barrier counts from the lowest minimum found before it, inside the film. A lowest value is among the few bonds that DFT repeated, and a typical one is a mean over about three near the potential's median. Energies over the free gas include the strain of making room in a cell of fixed volume, which a surface would spare, and which can outweigh the bonds' own energies in a dense film or for a large molecule. At a metal, Y usually ends among several cations, of which M is only one and needn't be the nearest, so a film's different bonds can give much the same products. In a silicate X may have no second Si, so that the reaction there cuts no bridge between two Si. These reactions missed our thin check against measurements: the lowest energies of reaction were about 1.1 eV (530%) too low, the measured ones lay between our lowest and typical ones, and one of three orders was wrong. In small molecules all four functionals put such tops about 0.2 eV (15%) under CCSD(T)'s, so their agreement doesn't bound the error. A typical value is also unsure by about 0.2 eV (11 to 27%), from the choice of bonds. In films with a metal, a harder search moved values by up to 0.4 eV (about half their size), and a large molecule's typical ones by far more."], "members": [{"member": "amorphous SiOₓ with x = 1.75", "r²SCAN+rVV10": 1.18, "r²SCAN": 1.2, "rev-vdW-DF2": 1.18, "PBE0-D3(BJ)": 1.34}, {"member": "hydrogenated amorphous silicon carbide (SiC:H) with 42% H", "r²SCAN+rVV10": 0.84, "r²SCAN": 0.87, "rev-vdW-DF2": 0.71, "PBE0-D3(BJ)": 1.03}, {"member": "hydrogenated amorphous silicon, with 10% H", "note": "Of the 6 bonds studied, the molecule splits at another bond first at 2 and falls apart with no barrier once it's put there at 1. M and X stay bonded.", "r²SCAN+rVV10": 0.3, "r²SCAN": 0.3, "rev-vdW-DF2": 0.23, "PBE0-D3(BJ)": 0.41}], "agreement": {"margin": 0.1, "all methods": {"on_each_member's_sign": {"agree": 3, "disagree": 0}, "on_each_pair's_order": {"agree": 3, "disagree": 0}}, "r²SCAN against r²SCAN+rVV10": {"on_each_member's_sign": {"agree": 3, "disagree": 0}, "on_each_pair's_order": {"agree": 3, "disagree": 0}, "mean_difference": 0.0167, "mean_absolute_difference_as_percent_of_the_mean_size": 2.2, "mean_absolute_difference_in_changes_between_members_as_percent_of_their_mean_size": 3.4}, "rev-vdW-DF2 against r²SCAN+rVV10": {"on_each_member's_sign": {"agree": 3, "disagree": 0}, "on_each_pair's_order": {"agree": 3, "disagree": 0}, "mean_difference": -0.0667, "mean_absolute_difference_as_percent_of_the_mean_size": 8.6, "mean_absolute_difference_in_changes_between_members_as_percent_of_their_mean_size": 14.8}, "PBE0-D3(BJ) against r²SCAN+rVV10": {"on_each_member's_sign": {"agree": 3, "disagree": 0}, "on_each_pair's_order": {"agree": 3, "disagree": 0}, "mean_difference": 0.153, "mean_absolute_difference_as_percent_of_the_mean_size": 19.8, "mean_absolute_difference_in_changes_between_members_as_percent_of_their_mean_size": 9.1}}}, {"quantity": "the lowest energy of reaction, in eV", "methods_and_checks": ["Plane-wave PAW DFT in VASP 6.6.1, at Γ, in periodic amorphous cells with no surface, which a learned potential quenched or annealed and DFT relaxed. The learned potential PET-MAD searched the bonds, and r²SCAN+rVV10 repeated a few. The other methods are single points at its structures. A molecule H–Y splits across a bond M–X, to give M–Y and X–H. It reacts, with no second one to help it, and energies have no zero-point term. A top is a path's highest saddle, and its barrier counts from the lowest minimum found before it, inside the film. A lowest value is among the few bonds that DFT repeated, and a typical one is a mean over about three near the potential's median. Energies over the free gas include the strain of making room in a cell of fixed volume, which a surface would spare, and which can outweigh the bonds' own energies in a dense film or for a large molecule. At a metal, Y usually ends among several cations, of which M is only one and needn't be the nearest, so a film's different bonds can give much the same products. In a silicate X may have no second Si, so that the reaction there cuts no bridge between two Si. These reactions missed our thin check against measurements: the lowest energies of reaction were about 1.1 eV (530%) too low, the measured ones lay between our lowest and typical ones, and one of three orders was wrong. In small molecules all four functionals put such tops about 0.2 eV (15%) under CCSD(T)'s, so their agreement doesn't bound the error. A typical value is also unsure by about 0.2 eV (11 to 27%), from the choice of bonds. In films with a metal, a harder search moved values by up to 0.4 eV (about half their size), and a large molecule's typical ones by far more."], "members": [{"member": "amorphous SiOₓ with x = 1.75", "r²SCAN+rVV10": -0.91, "r²SCAN": -0.6, "rev-vdW-DF2": -0.67, "PBE0-D3(BJ)": -0.87}, {"member": "hydrogenated amorphous silicon carbide (SiC:H) with 42% H", "r²SCAN+rVV10": -0.41, "r²SCAN": -0.08, "rev-vdW-DF2": -0.32, "PBE0-D3(BJ)": -0.5}, {"member": "hydrogenated amorphous silicon, with 10% H", "r²SCAN+rVV10": -1.6, "r²SCAN": -1.28, "rev-vdW-DF2": -1.55, "PBE0-D3(BJ)": -1.94}], "agreement": {"margin": 0.1, "all methods": {"on_each_member's_sign": {"agree": 2, "disagree": 0, "too_close_to_tell": 1}, "on_each_pair's_order": {"agree": 3, "disagree": 0}}, "r²SCAN against r²SCAN+rVV10": {"on_each_member's_sign": {"agree": 2, "disagree": 0, "too_close_to_tell": 1}, "on_each_pair's_order": {"agree": 3, "disagree": 0}, "mean_difference": 0.32, "mean_absolute_difference_as_percent_of_the_mean_size": 32.9, "mean_absolute_difference_in_changes_between_members_as_percent_of_their_mean_size": 1.7}, "rev-vdW-DF2 against r²SCAN+rVV10": {"on_each_member's_sign": {"agree": 3, "disagree": 0}, "on_each_pair's_order": {"agree": 3, "disagree": 0}, "mean_difference": 0.127, "mean_absolute_difference_as_percent_of_the_mean_size": 13.0, "mean_absolute_difference_in_changes_between_members_as_percent_of_their_mean_size": 16.0}, "PBE0-D3(BJ) against r²SCAN+rVV10": {"on_each_member's_sign": {"agree": 3, "disagree": 0}, "on_each_pair's_order": {"agree": 3, "disagree": 0}, "mean_absolute_difference_as_percent_of_the_mean_size": 16.1, "mean_absolute_difference_in_changes_between_members_as_percent_of_their_mean_size": 31.9}}}, {"quantity": "a typical top over the free gas, in eV", "methods_and_checks": ["Plane-wave PAW DFT in VASP 6.6.1, at Γ, in periodic amorphous cells with no surface, which a learned potential quenched or annealed and DFT relaxed. The learned potential PET-MAD searched the bonds, and r²SCAN+rVV10 repeated a few. The other methods are single points at its structures. A molecule H–Y splits across a bond M–X, to give M–Y and X–H. It reacts, with no second one to help it, and energies have no zero-point term. A top is a path's highest saddle, and its barrier counts from the lowest minimum found before it, inside the film. A lowest value is among the few bonds that DFT repeated, and a typical one is a mean over about three near the potential's median. Energies over the free gas include the strain of making room in a cell of fixed volume, which a surface would spare, and which can outweigh the bonds' own energies in a dense film or for a large molecule. At a metal, Y usually ends among several cations, of which M is only one and needn't be the nearest, so a film's different bonds can give much the same products. In a silicate X may have no second Si, so that the reaction there cuts no bridge between two Si. These reactions missed our thin check against measurements: the lowest energies of reaction were about 1.1 eV (530%) too low, the measured ones lay between our lowest and typical ones, and one of three orders was wrong. In small molecules all four functionals put such tops about 0.2 eV (15%) under CCSD(T)'s, so their agreement doesn't bound the error. A typical value is also unsure by about 0.2 eV (11 to 27%), from the choice of bonds. In films with a metal, a harder search moved values by up to 0.4 eV (about half their size), and a large molecule's typical ones by far more."], "members": [{"member": "amorphous SiOₓ with x = 1.75", "note": "It's over 3 bonds. The potential found a path of this reaction's own at only 12 of 24 random bonds.", "r²SCAN+rVV10": 2.01, "r²SCAN": 2.36, "rev-vdW-DF2": 2.15, "PBE0-D3(BJ)": 2.13}, {"member": "hydrogenated amorphous silicon carbide (SiC:H) with 42% H", "note": "It's over 3 bonds. The potential found a path of this reaction's own at only 6 of 40 random bonds.", "r²SCAN+rVV10": 1.79, "r²SCAN": 2.15, "rev-vdW-DF2": 1.74, "PBE0-D3(BJ)": 1.71}, {"member": "hydrogenated amorphous silicon, with 10% H", "note": "Of the 3 typical bonds studied, the molecule splits at another bond first at 2."}], "agreement": {"margin": 0.1, "all methods": {"on_each_member's_sign": {"agree": 2, "disagree": 0}, "on_each_pair's_order": {"agree": 1, "disagree": 0}}, "r²SCAN against r²SCAN+rVV10": {"on_each_member's_sign": {"agree": 2, "disagree": 0}, "on_each_pair's_order": {"agree": 1, "disagree": 0}, "mean_difference": 0.355, "mean_absolute_difference_as_percent_of_the_mean_size": 18.7, "mean_absolute_difference_in_changes_between_members_as_percent_of_their_mean_size": 4.5}, "rev-vdW-DF2 against r²SCAN+rVV10": {"on_each_member's_sign": {"agree": 2, "disagree": 0}, "on_each_pair's_order": {"agree": 1, "disagree": 0}, "mean_difference": 0.045, "mean_absolute_difference_as_percent_of_the_mean_size": 5.0, "mean_absolute_difference_in_changes_between_members_as_percent_of_their_mean_size": 86.4}, "PBE0-D3(BJ) against r²SCAN+rVV10": {"on_each_member's_sign": {"agree": 2, "disagree": 0}, "on_each_pair's_order": {"agree": 1, "disagree": 0}, "mean_difference": 0.02, "mean_absolute_difference_as_percent_of_the_mean_size": 5.3, "mean_absolute_difference_in_changes_between_members_as_percent_of_their_mean_size": 90.9}}}, {"quantity": "a typical barrier, in eV", "methods_and_checks": ["Plane-wave PAW DFT in VASP 6.6.1, at Γ, in periodic amorphous cells with no surface, which a learned potential quenched or annealed and DFT relaxed. The learned potential PET-MAD searched the bonds, and r²SCAN+rVV10 repeated a few. The other methods are single points at its structures. A molecule H–Y splits across a bond M–X, to give M–Y and X–H. It reacts, with no second one to help it, and energies have no zero-point term. A top is a path's highest saddle, and its barrier counts from the lowest minimum found before it, inside the film. A lowest value is among the few bonds that DFT repeated, and a typical one is a mean over about three near the potential's median. Energies over the free gas include the strain of making room in a cell of fixed volume, which a surface would spare, and which can outweigh the bonds' own energies in a dense film or for a large molecule. At a metal, Y usually ends among several cations, of which M is only one and needn't be the nearest, so a film's different bonds can give much the same products. In a silicate X may have no second Si, so that the reaction there cuts no bridge between two Si. These reactions missed our thin check against measurements: the lowest energies of reaction were about 1.1 eV (530%) too low, the measured ones lay between our lowest and typical ones, and one of three orders was wrong. In small molecules all four functionals put such tops about 0.2 eV (15%) under CCSD(T)'s, so their agreement doesn't bound the error. A typical value is also unsure by about 0.2 eV (11 to 27%), from the choice of bonds. In films with a metal, a harder search moved values by up to 0.4 eV (about half their size), and a large molecule's typical ones by far more."], "members": [{"member": "amorphous SiOₓ with x = 1.75", "note": "It's over 3 bonds. The potential found a path of this reaction's own at only 12 of 24 random bonds.", "r²SCAN+rVV10": 1.45, "r²SCAN": 1.46, "rev-vdW-DF2": 1.49, "PBE0-D3(BJ)": 1.59}, {"member": "hydrogenated amorphous silicon carbide (SiC:H) with 42% H", "note": "It's over 3 bonds. The potential found a path of this reaction's own at only 6 of 40 random bonds.", "r²SCAN+rVV10": 1.35, "r²SCAN": 1.37, "rev-vdW-DF2": 1.24, "PBE0-D3(BJ)": 1.45}, {"member": "hydrogenated amorphous silicon, with 10% H", "note": "Of the 3 typical bonds studied, the molecule splits at another bond first at 2."}], "agreement": {"margin": 0.1, "all methods": {"on_each_member's_sign": {"agree": 2, "disagree": 0}, "on_each_pair's_order": {"agree": 0, "disagree": 0, "too_close_to_tell": 1}}, "r²SCAN against r²SCAN+rVV10": {"on_each_member's_sign": {"agree": 2, "disagree": 0}, "on_each_pair's_order": {"agree": 0, "disagree": 0, "too_close_to_tell": 1}, "mean_difference": 0.015, "mean_absolute_difference_as_percent_of_the_mean_size": 1.1, "mean_absolute_difference_in_changes_between_members_as_percent_of_their_mean_size": null}, "rev-vdW-DF2 against r²SCAN+rVV10": {"on_each_member's_sign": {"agree": 2, "disagree": 0}, "on_each_pair's_order": {"agree": 0, "disagree": 0, "too_close_to_tell": 1}, "mean_difference": -0.035, "mean_absolute_difference_as_percent_of_the_mean_size": 5.4, "mean_absolute_difference_in_changes_between_members_as_percent_of_their_mean_size": null}, "PBE0-D3(BJ) against r²SCAN+rVV10": {"on_each_member's_sign": {"agree": 2, "disagree": 0}, "on_each_pair's_order": {"agree": 0, "disagree": 0, "too_close_to_tell": 1}, "mean_difference": 0.12, "mean_absolute_difference_as_percent_of_the_mean_size": 8.6, "mean_absolute_difference_in_changes_between_members_as_percent_of_their_mean_size": null}}}, {"quantity": "a typical energy of reaction, in eV", "methods_and_checks": ["Plane-wave PAW DFT in VASP 6.6.1, at Γ, in periodic amorphous cells with no surface, which a learned potential quenched or annealed and DFT relaxed. The learned potential PET-MAD searched the bonds, and r²SCAN+rVV10 repeated a few. The other methods are single points at its structures. A molecule H–Y splits across a bond M–X, to give M–Y and X–H. It reacts, with no second one to help it, and energies have no zero-point term. A top is a path's highest saddle, and its barrier counts from the lowest minimum found before it, inside the film. A lowest value is among the few bonds that DFT repeated, and a typical one is a mean over about three near the potential's median. Energies over the free gas include the strain of making room in a cell of fixed volume, which a surface would spare, and which can outweigh the bonds' own energies in a dense film or for a large molecule. At a metal, Y usually ends among several cations, of which M is only one and needn't be the nearest, so a film's different bonds can give much the same products. In a silicate X may have no second Si, so that the reaction there cuts no bridge between two Si. These reactions missed our thin check against measurements: the lowest energies of reaction were about 1.1 eV (530%) too low, the measured ones lay between our lowest and typical ones, and one of three orders was wrong. In small molecules all four functionals put such tops about 0.2 eV (15%) under CCSD(T)'s, so their agreement doesn't bound the error. A typical value is also unsure by about 0.2 eV (11 to 27%), from the choice of bonds. In films with a metal, a harder search moved values by up to 0.4 eV (about half their size), and a large molecule's typical ones by far more."], "members": [{"member": "amorphous SiOₓ with x = 1.75", "note": "It's over 3 bonds. The potential found a path of this reaction's own at only 12 of 24 random bonds.", "r²SCAN+rVV10": 1.13, "r²SCAN": 1.47, "rev-vdW-DF2": 1.33, "PBE0-D3(BJ)": 1.19}, {"member": "hydrogenated amorphous silicon carbide (SiC:H) with 42% H", "note": "It's over 3 bonds. The potential found a path of this reaction's own at only 6 of 40 random bonds.", "r²SCAN+rVV10": 0.53, "r²SCAN": 0.85, "rev-vdW-DF2": 0.61, "PBE0-D3(BJ)": 0.38}, {"member": "hydrogenated amorphous silicon, with 10% H", "note": "It's over 3 bonds. The potential found a path of this reaction's own at only 6 of 24 random bonds. M and X stay bonded at 2 of them.", "r²SCAN+rVV10": 1.65, "r²SCAN": 1.98, "rev-vdW-DF2": 1.36, "PBE0-D3(BJ)": 1.28}], "agreement": {"margin": 0.1, "all methods": {"on_each_member's_sign": {"agree": 3, "disagree": 0}, "on_each_pair's_order": {"agree": 2, "disagree": 0, "too_close_to_tell": 1}}, "r²SCAN against r²SCAN+rVV10": {"on_each_member's_sign": {"agree": 3, "disagree": 0}, "on_each_pair's_order": {"agree": 3, "disagree": 0}, "mean_difference": 0.33, "mean_absolute_difference_as_percent_of_the_mean_size": 29.9, "mean_absolute_difference_in_changes_between_members_as_percent_of_their_mean_size": 1.8}, "rev-vdW-DF2 against r²SCAN+rVV10": {"on_each_member's_sign": {"agree": 3, "disagree": 0}, "on_each_pair's_order": {"agree": 2, "disagree": 0, "too_close_to_tell": 1}, "mean_difference": -0.00333, "mean_absolute_difference_as_percent_of_the_mean_size": 17.2, "mean_absolute_difference_in_changes_between_members_as_percent_of_their_mean_size": 43.8}, "PBE0-D3(BJ) against r²SCAN+rVV10": {"on_each_member's_sign": {"agree": 3, "disagree": 0}, "on_each_pair's_order": {"agree": 2, "disagree": 0, "too_close_to_tell": 1}, "mean_difference": -0.153, "mean_absolute_difference_as_percent_of_the_mean_size": 17.5, "mean_absolute_difference_in_changes_between_members_as_percent_of_their_mean_size": 38.4}}}]}